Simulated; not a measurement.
{"formula": "Na3MnBr6", "space_group": "C2/c", "property": "refractive index and optical absorption", "method": {"name": "r²SCAN+U+rVV10 by independent particles, moved to HSE06's gap, without excitons, local fields, phonons or spin–orbit coupling", "program": "dft", "known_error": "We have no test on magnets, and in our tests on 54 other crystals with direct gaps over 1.2 eV, it missed the refractive index measured below the gap by 3% on average."}, "notes": ["HSE06 can hold up moments and open a false gap in a compound that is really a metal, as many with one d electron or a mixed valence are.", "The onsets share the error of HSE06's gap. We have no test on such magnets, and in our tests on 44 magnetic insulators of 3d metals HSE06 missed the measured gap by 0.7 eV on average.", "Coordinates of k are in the reciprocal axes of the conventional cell.", "The remaining notes are on the crystal's structure and ground state.", "In our tests on five chlorides and bromides, the gap in r²SCAN with a U was up to 1.5 eV too narrow.", "r²SCAN+U+rVV10 can choose the wrong magnetic order, or give one to a crystal that really has none."], "caution": "Some of these results are doubtful; see the notes after them.", "values": {"refractive_index_at_long_wavelengths": 2.12, "electronic_permittivity": 4.48, "refractive_index_at_589_nm": 1.44, "refractive_index_at_589_nm_by_polarisation": {"at 45° from c": 1.29, "along b": 1.62, "at 43° from a": 1.56}, "birefringence_at_long_wavelengths": 0.364, "birefringence_at_589_nm": 0.334, "abbe_number": null, "onset_of_direct_absorption_at_1_per_μm_eV": 0.96, "onset_above_band_gap_eV": 0.13, "onset_of_direct_absorption_at_10_per_μm_eV": 1.65, "direct_absorption_at_589_nm_per_μm": 15, "efficiency_of_an_ideal_solar_cell_0.5_μm_thick_by_direct_absorption_percent": 21.7}, "structure": {"cell": {"a": 7.035, "b": 12.681, "c": 12.695, "beta": 92.48}, "sites": [["Na", "4e", 0, 0.0082, 0.25], ["Na", "8f", 0.0032, 0.3363, 0.961], ["Mn", "4e", 0, 0.3346, 0.25], ["Br", "8f", 0.1313, 0.1844, 0.1276], ["Br", "8f", 0.1582, 0.4759, 0.1287], ["Br", "8f", 0.2079, 0.1578, 0.6326]], "relaxed_in": "r²SCAN+U+rVV10 (U = 1.7 eV on Mn)", "starting_structure": "a calculated one from the Open Quantum Materials Database"}, "ground_state": {"method": "r²SCAN+U+rVV10", "program": "dft", "energy_above_hull_meV_per_atom": 63, "magnetic_order": "ferromagnetic"}, "notes_on_the_results": {"notes": ["Every transition is moved up by 0.73 eV, which makes the least direct gap 0.89 eV, as in HSE06. The band gap in HSE06 is 0.83 eV, and without phonons nothing is absorbed between the two.", "The transition across r²SCAN+U+rVV10's least direct gap, at a point near k = (0.42, 0, 0.44), is forbidden or nearly so: its Kane energy 2|p|²/m is under 0.01 eV. No transition at that point up to 3.0 eV higher has a mean Kane energy of 1 eV.", "The polarisations' onsets lie close together: their spread, from where one reaches 1 per μm to where all do, is 0.04 eV.", "Up to 8 eV, the mean ε₂, smoothed by 0.1 eV, has peaks of 2.4 at 1.1 eV, 4.2 at 1.7 eV, 2.1 at 3.7 eV and 1.5 at 5.3 eV.", "Light of 589 nm lies above the direct gap, so the index there is the real part of a complex one, which we haven't tested and which can change fast with the wavelength. The mean index doesn't rise from 656 nm to 486, where it is 1.80 and 1.61, so it has no Abbe number.", "Sunlight (AM1.5G) offers 52.7 mA/cm² above the band gap of 0.83 eV, of which a film 500 nm thick on a mirror, with no reflection at its front, absorbs 43.2 by direct transitions. With only the radiative loss of a perfect absorber with that gap, a film's efficiency would be 21.7%. That is as uncertain as the absorption near the edge.", "The shift exceeds the gap that it corrects, so the strength of the absorption near the edge is uncertain. Where that absorption is strong, the index is uncertain too, even at long wavelengths. In a magnet one shift for all transitions is crude, and those within an ion's own shell, which colour many such crystals, are missing.", "The remaining notes are on the crystal's structure and ground state.", "The crystal's relaxation began in space group P-31c with 20 atoms in the primitive cell, and didn't keep that symmetry."]}, "run_times": {"this_property": ["HSE06 single point with band energies, 3 runs (20 atoms, 18 k-points, spin-polarised): from 49 s (bands at 8 k-points) to 72 s (bands at 16 k-points) on 32 vCPUs (Intel Xeon), summing to 2.9 min.", "PBEsol+U single point, 2 runs (20 atoms, 4 k-points, spin-polarised): 12 s each on 4 vCPUs (Intel Xeon).", "PBEsol+U search for the lowest filling of the orbitals (20 atoms, 4 k-points, spin-polarised, light settings): 29 s on 4 vCPUs (Intel Xeon).", "r²SCAN+U+rVV10 single point with independent-particle optics (20 atoms, 75 k-points, 199 bands, k·p interpolation between the k-points, spin-polarised): 2.3 min on 16 vCPUs (Intel Xeon).", "r²SCAN+U+rVV10 single point with independent-particle optics (20 atoms, 75 k-points, 1 k-point for the optics, 36 empty bands, spin-polarised): 62 s on 16 vCPUs (AMD EPYC).", "Together these used 2.5 vCPU-hours."]}}